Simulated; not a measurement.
{"formula": "AlSe", "space_group": "P6_3/mmc", "property": "band gap under pressure", "method": {"name": "r²SCAN+rVV10, from cells of slightly less and more volume with the shape and atoms relaxed, at 0 K", "program": "dft", "known_error": "In our tests of r²SCAN on nine mostly stiff crystals without moments, the gap's dE/d ln V was on average 1.0 eV from the measured one and its dE/dP 7 meV per GPa, though a soft crystal's error per GPa can be many times that."}, "notes": ["Its molecules, chains or layers are only weakly bound to one another, so the modulus, and any slope per GPa, is rough.", "The remaining notes are on the crystal's structure and ground state.", "The gap in r²SCAN+rVV10 is typically 20 to 30% too narrow, by our tests."], "caution": "Some of these results are doubtful; see the notes after them.", "structure": {"cell": {"a": 3.746, "c": 16.481}, "sites": [["Al", "4f", "1/3", "2/3", 0.1718], ["Se", "4f", "1/3", "2/3", 0.6023]], "relaxed_in": "r²SCAN+rVV10", "starting_structure": "a calculated one from the Alexandria database"}, "values": {"gap_slope_with_pressure_meV_per_GPa": -176, "gap_slope_with_log_volume_eV": 4.63, "least_direct_gap_slope_with_log_volume_eV": null, "hydrostatic_bulk_modulus_GPa": 26.2}, "ground_state": {"method": "r²SCAN+rVV10", "program": "dft", "energy_above_hull_meV_per_atom": 11, "band_gap_eV": 1.43, "magnetic_order": "none"}, "notes_on_the_results": {"notes": ["With 2% less and more volume (steps of 0.02 in ln V), and the shape and atoms relaxed, the pressure changes by +0.59 and −0.46 GPa, which is a bulk modulus of 26.2 GPa. Each 1% of volume changes a by 0.16% and c by 0.69%.", "The r²SCAN+rVV10 gap changes by −96 meV when squeezed and by +89 meV when stretched, so dE/d ln V is 4.63 eV and dE/dP is −176.5 meV per GPa.", "The least direct gap changes by −4 meV when squeezed and by −6 meV when stretched. Those make no single slope. The squeezed side alone gives a dE/d ln V of 0.21 eV and the stretched side −0.32, and neither counts as a result."]}, "run_times": {"this_property": ["r²SCAN+rVV10 relaxation in a fixed cell, 7 runs (8 atoms, 300 k-points): from 5 s (1 step) to 10 s (4 steps) on 16 vCPUs, summing to 49 s.", "r²SCAN+rVV10 single point with band energies, 3 runs (8 atoms, 72 k-points, bands at 24 k-points): 7 to 8 s each on 4 vCPUs (AMD EPYC), summing to 23 s.", "Together these used 15 vCPU-minutes."]}}